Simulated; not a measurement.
{"formula": "La2AuGa10", "space_group": "I4/mmm", "property": "relaxed structure and formation energy", "method": {"name": "r²SCAN", "program": "dft", "known_error": "On alloys and other crystals with few anions or none in our tests, it missed measured formation enthalpies by 0.05 eV per atom and volumes by 1.5% on average. Its competing phases and elements may have used any of our builds. Put on one zero, their energies agreed within 0.13 meV per atom in nine of ten, but about one magnetic run in fifty ended in another state."}, "notes": ["A learned potential took the relaxation's first steps, and DFT finished it. No distortion of lower symmetry was looked for, except any that an order of spins or orbitals brings, so the crystal may be unstable against one.", "The values with spin–orbit coupling rest on a further run, with no atom moved. All the others leave it out.", "The hull is built from a list of measured and predicted phases of these elements, in the same method. Most of those were relaxed by a learned potential and then loosely by DFT, which in a few left the potential's cell as it was.", "In our tests the cohesive energies of 22 transition metals missed by 0.4 eV per atom on average, and a compound carries its elements' errors in proportion.", "The states at the Fermi level are averaged over about 0.1 eV.", "A label such as Ga1 counts that element's sites, in the structure's order.", "The formation energy is relative to double hcp La, fcc Au and α-Ga.", "Our list of phases has no other structure of this formula, so none was compared."], "structure": {"cell": {"a": 4.501, "c": 25.668}, "sites": [["La", "4e", 0, 0, 0.1477], ["Au", "2a", 0, 0, 0], ["Ga", "4d", 0, 0.5, 0.25], ["Ga", "4e", 0, 0, 0.3012], ["Ga", "4e", 0, 0, 0.3965], ["Ga", "8g", 0, 0.5, 0.0531]], "relaxed_in": "r²SCAN", "before_relaxation": {"source": "a guess, made by putting other elements into another crystal's structure, and relaxing or resizing it with learned potentials", "space_group": "I4/mmm", "cell": {"a": 4.456, "c": 25.906}, "sites": [["La", "4e", 0, 0, 0.1461], ["Au", "2a", 0, 0, 0], ["Ga", "4d", 0, 0.5, 0.25], ["Ga", "4e", 0, 0, 0.3013], ["Ga", "4e", 0, 0, 0.3948], ["Ga", "8g", 0, 0.5, 0.0533]]}}, "values": {"formation_energy_eV_per_atom": -0.511, "energy_above_hull_meV_per_atom": 0, "cohesive_energy_eV_per_atom": 3.56, "band_gap_eV": 0.0, "states_at_fermi_level_per_eV_per_atom": 0.25, "unenhanced_sommerfeld_coefficient_mJ_per_K2_per_mol_of_atoms": 0.59, "density_g_per_cm3": 7.49, "volume_Å3_per_atom": 20.0, "magnetic_order": "none", "formation_energy_with_spin_orbit_eV_per_atom": -0.518, "band_gap_with_spin_orbit_eV": 0.0, "states_at_fermi_level_with_spin_orbit_per_eV_per_atom": 0.25, "dimensions_of_bonding": 3, "is_polar": false, "nearest_neighbours_Å": {"Ga–Ga": 2.45, "Au–Ga": 2.63, "La–Ga": 3.31}, "neighbours": {"La": "16 Ga at 3.31 to 3.46 Å", "Au": "8 Ga at 2.63 Å [cube]", "Ga1": "8 Ga (4 at 2.61 and 4 at 3.18 Å) and 4 La at 3.46 Å", "Ga2": "5 Ga (1 at 2.45 and 4 at 2.61 Å) and 4 La at 3.44 Å", "Ga3": "5 Ga (1 at 2.45 and 4 at 2.60 Å) and 4 La at 3.38 Å", "Ga4": "7 Ga (2 at 2.60, 1 at 2.72 and 4 at 3.18 Å), 2 Au at 2.63 Å and 2 La at 3.31 Å"}, "shortest_distances_of_other_pairs_Å": {"La–Au": 3.79}, "lowest_mixture_of_other_formulas": [{"formula": "LaAuGa6", "space_group": "P4/mmm", "share_of_atoms": 0.369, "formation_energy_eV_per_atom": -0.474, "structure_is_from": "Alexandria"}, {"formula": "LaGa6", "space_group": "C2/m", "share_of_atoms": 0.323, "formation_energy_eV_per_atom": -0.419, "structure_is_from": "our own calculations"}, {"formula": "La2AuGa7", "space_group": "P4mm", "share_of_atoms": 0.308, "formation_energy_eV_per_atom": -0.654, "structure_is_from": "the Materials Project"}], "energy_above_that_mixture_meV_per_atom": 0}, "notes_on_the_results": {"notes": ["The relaxed crystal is itself among the listed phases, one built by analogy with a form of La₂NiGa₁₀.", "No lower state came from starting with parallel or opposed spins."]}, "run_times": {"relaxation_and_ground_state": ["The learned potential PET-MAD, first guess at the structure, which DFT may not use (13 atoms): 11 s on 4 vCPUs (AMD EPYC).", "r²SCAN single point, 7 runs (13 atoms): from 10 s (128 k-points, light settings) to 21 s (128 k-points, spin-polarised, light settings) on 4 vCPUs (AMD EPYC), summing to 1.8 min.", "r²SCAN single point, 4 runs (26 atoms, spin-polarised, light settings): from 17 s (64 k-points) to 27 s (100 k-points) on 16 vCPUs (AMD EPYC), summing to 86 s.", "r²SCAN relaxation (13 atoms, 144 k-points, 5 steps): 11 s on 16 vCPUs (AMD EPYC).", "r²SCAN single point with band energies (13 atoms, 243 k-points, bands at 127 k-points): 13 s on 16 vCPUs (AMD EPYC).", "r²SCAN single point with density of states (13 atoms, 147 k-points, 1,176-point k-mesh for the density of states): 10 s on 16 vCPUs (AMD EPYC).", "r²SCAN+SOC single point with density of states (13 atoms, 147 k-points, 1,176-point k-mesh for the density of states): 42 s on 16 vCPUs (AMD EPYC).", "Together these used 51 vCPU-minutes."]}}